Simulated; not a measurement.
{"formula": "Ag2Au8Sb", "space_group": "P4/mmm", "property": "optical response and colour of a metal", "method": {"name": "r²SCAN", "program": "dft", "known_error": "In our tests on 21 metals, its reflectance near 633 nm missed the measured one by 4 percentage points in the median, but by 19 to 28 in copper, TiN and AuAl₂, and in an earlier test by 38 in VN."}, "notes": ["The spectrum is that of independent particles, without local fields or spin–orbit coupling. The free electrons' damping isn't calculated, but taken as 0.1 eV. The transitions between bands are smeared by 0.1 eV, and their lifetimes, which would smooth peaks and dips, are left out.", "A reflectance is a flat surface's at normal incidence, and the colour is that of its mirror reflection in daylight. They and ε are means over polarisations. The film is free-standing and has that mean ε, and the sunlight is AM1.5G. The sphere is far smaller than the wavelength, and a value for a range is a mean over photon energy.", "r²SCAN puts the filled d bands of Au too high, so any transitions from them begin too low, in a true metal by some tenths of an eV.", "The lowest plasmon is taken as the first energy at which ε₁ rises through zero with an ε₂ under 2, or under 5 if that zero is sharp."], "structure": {"cell": {"a": 4.087, "c": 12.428}, "sites": [["Ag", "2g", 0, 0, 0.3319], ["Au", "2e", 0, 0.5, 0.5], ["Au", "2h", 0.5, 0.5, 0.3329], ["Au", "4i", 0, 0.5, 0.1631], ["Sb", "1a", 0, 0, 0]], "relaxed_in": "r²SCAN", "starting_structure": "a calculated one from the Alexandria database"}, "values": {"unscreened_plasma_energy_of_free_electrons_eV": 6.34, "least_unscreened_plasma_energy_over_polarisations_eV": 6.17, "polarisation_of_plasmon_and_onset": "none, as they are those of the mean ε", "lowest_plasmon_eV": null, "interband_onset_eV": null, "reflectance_percent": {"450 nm": 59, "550 nm": 70, "633 nm": 72, "650 nm": 75}, "permittivity_at_633_nm": {"ε1": -12, "ε2": 9.8}, "interband_ε2": {"0.5 eV": 146, "0.75 eV": 66, "1 eV": 35, "1.25 eV": 18, "1.5 eV": 11, "2 eV": 9.7, "3 eV": 6.7, "5 eV": 4.7}, "plasmonic_quality_−ε1/ε2_at_633_nm": 1.2, "colour_CIELAB": {"L*": 87, "a*": -2, "b*": 9, "C*": 9}, "sunlight_absorbed_by_an_opaque_piece_percent": 22, "daylight_through_a_10_nm_film_percent": 35, "width_of_hyperbolic_range_eV": 0.0, "absorption_of_a_small_sphere_in_water_um2_per_um3": {"400 to 700 nm": 26, "700 to 1350 nm": 2.1}, "mean_interband_ε2_from_800_to_2500_nm": 45}, "ground_state": {"method": "r²SCAN", "program": "dft", "energy_above_hull_meV_per_atom": 50, "magnetic_order": "none"}, "notes_on_the_results": {"notes": ["The free electrons' plasma energy is 6.34 eV (6.2 across c and 6.7 along c). The mean ε₁ first rises through zero at 6.73 eV, but with an ε₂ of 3.6 that is too damped to count as a plasmon. With such a loss a zero counts only if its width is under a fifth of its energy, and this one's width is more than that energy. The mean ε has no plasmon up to 23 eV.", "The mean ε₂ of the transitions between bands is already over 1 at 0.3 eV, the lowest energy that is looked at, so no onset is given.", "At 633 nm, depending on the polarisation, it reflects 69% across c and 79% along c, a contrast of 10 points.", "The absorption of a small sphere of it in water has no strong, clear peak between 0.5 and 5 eV, but rises to 86 μm² per μm³ by 5 eV. The sphere's plasmon needs ε₁ near −3.5 and a small ε₂.", "From 6.51 eV to 7.12 eV, ε₁ is negative for one polarisation and positive for another. But to count as hyperbolic it has to be larger in size than ε₂ in both, and no such range is 0.05 eV wide. Within that stretch it comes nearest at 6.84 eV, where ε is 0.19 + 3.7i across c and −0.27 + 3.4i along c."]}, "run_times": {"this_property": ["r²SCAN single point with independent-particle optics (11 atoms, 288 k-points, 168 bands, k·p interpolation between the k-points): 2.0 min on 4 vCPUs (AMD EPYC)."]}}